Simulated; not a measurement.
{"material": "amorphous SiO₂/largely crystalline HfO₂ with an oxide layer of 75% Sn and 25% Al", "family": "dipole layers between amorphous silica and largely crystalline hafnia", "design": {"dopant": "Sn", "codopant": "Al", "share": 25}, "added_cations_1e14_per_cm2": {"Al": 1.81, "Sn": 5.44}, "method": "Learned potentials made this structure. NEP89 quenched the two films, and PET-MAD relaxed them, and then, with every mass set to 25 u, melted the middle of the stack at 5000 K, held it at 3200 K for 4.5 ps, cooled it to 1400 K in 9 ps and then to 100 K, and relaxed it. r²SCAN at 500 eV (PAW, Γ point, dipole correction) then relaxed it for up to 12 steps, towards 0.12 eV/Å. Atoms tagged 0 stayed where the potentials put them, and those tagged 2 moved as one body. The undoped stacks' and crystalline oxides' values were calculated beforehand in the DFT code, with the same PAW files. A threshold shift is the vacuum step of a blank, which is the same stack with a layer of HfO₂, less this stack's.", "check_against_measurements": "This method missed its check: for six elements, differences between mean shifts were 0.32 V off, where 0.25 was allowed and predicting no change gives 0.44. That supports a large change's direction, and not its size. The other quantities are unchecked. Measured with Al alone, in other stacks: +40 mV for each 10¹⁴/cm² (Suarez-Segovia et al., IEEE Electron Device Letters), and +0.12 V for 0.56 nm of its oxide (Zheng et al., IEEE Transactions on Electron Devices, 2022). No measured shift was compared for Sn.", "limits": "There is no silicon channel, gate metal or fixed charge, and the layer was put at the interface by hand. The potentials have no explicit long-range electrostatics. PET-MAD's energies favour large dipoles more than r²SCAN's do, so it probably exaggerates differences between layers. The slab's free faces can set its gap. The melt's height is fixed by an assumed volume for each oxide, which the added thickness mostly repeats.", "note": "This is one small glass. Its step scatters from glass to glass by 0.6 to 1.2 V, depending on the layer, so only the mean of many is a prediction. A state's shares are as the DFT code divides it among the atoms, and another division would give other shares.", "zero_of_the_shifts": "The blank only adds HfO₂ to HfO₂, which should shift nothing, yet its vacuum step lies 0.26 ± 0.05 V from that of the stack with no layer, for an unknown cause. So the zero of these shifts is unsure by about that much, and those from the blank were mostly more negative than the measured ones.", "threshold_shift_of_all_cells_V": {"mean": 0.015, "standard_error": 0.067, "cells": 117, "mean_from_the_stack_with_no_layer": 0.282}, "left_out_of_the_mean_because": "the gap was under 0.2 eV", "r2SCAN": {"vacuum_step_hafnia_less_silica_eV": -0.966, "slab_gap_eV": 0.01, "highest_filled_state_shares": {"Si": 0.0, "O": 0.92, "Hf": 0.04, "Sn": 0.04, "Al": 0.01}, "lowest_empty_state_shares": {"Si": 0.02, "O": 0.55, "Hf": 0.0, "Sn": 0.42, "Al": 0.01}, "threshold_shift_V": 0.115, "largest_force_left_eV_per_angstrom": 0.116, "dopants": {"Al": {"effective_coordination_number": 3.94, "oxygen_bond_angstrom": 1.76, "share_of_its_oxygens_on_Si": 0.5, "share_of_its_oxygens_on_Hf": 0.38}, "Sn": {"effective_coordination_number": 4.32, "oxygen_bond_angstrom": 1.997, "share_of_its_oxygens_on_Si": 0.65, "share_of_its_oxygens_on_Hf": 0.17}}, "Si_O_Si_bridges": 39, "oxygens_on_one_Si": 18, "O_O_bonds": 0}, "structure_from_the_learned_potentials": {"cell_angstrom": [10.5, 10.5, 29.0], "elements": "Si O Si O O O O O O Si O O O O Si Si O Si O Si O O O O Si O Si Si O O Si O O Si Si Si O O O Si O Si O O O Si Si Si Si O O O O O O O O O O O Si Si O O Si O O Si O O O O O O O Hf Hf O O Hf O O O Hf O O Hf O Hf O O Hf O Hf O O Hf Hf O O Hf O O Hf O O O O Hf Hf Hf O O O O O Hf O Hf O O O O O O O O Hf Hf O O O Hf Hf Hf O O O O O O Hf Hf O Sn O O O Sn O O O O Sn O Sn O O Sn Al Al Sn O O O O O", "tags": "00010100001101010001111001111001111101100101001000011001000111011110001111212111112121212121211111221211212122221112212222211211122122121222122211111111111111111111111", "positions_angstrom": [[9.522, 5.212, 6.394], [1.116, 10.161, 7.604], [8.882, 2.516, 6.387], [9.823, 8.768, 12.463], [2.77, 6.05, 5.561], [6.576, 6.032, 11.269], [8.828, 3.955, 5.61], [6.67, 3.954, 8.96], [2.35, 8.626, 5.679], [1.227, 9.735, 6.014], [1.136, 6.991, 12.671], [9.052, 6.042, 12.352], [7.623, 1.512, 6.12], [4.828, 7.926, 10.299], [9.323, 7.994, 6.333], [3.361, 4.426, 9.153], [2.025, 3.406, 5.299], [4.542, 7.228, 8.844], [2.175, 1.933, 7.349], [2.679, 0.3, 11.269], [8.441, 1.496, 10.308], [0.184, 1.325, 9.086], [3.857, 5.327, 15.409], [5.944, 7.46, 8.025], [6.15, 8.318, 6.645], [2.056, 1.646, 11.917], [10.457, 5.948, 13.184], [9.781, 8.062, 9.431], [2.66, 0.465, 9.64], [8.635, 5.38, 7.761], [1.447, 2.0, 5.892], [4.272, 0.055, 11.468], [5.815, 2.219, 10.971], [6.241, 9.144, 15.973], [8.187, 5.982, 10.994], [3.568, 3.822, 14.834], [1.71, 0.561, 5.171], [4.201, 3.068, 9.281], [10.069, 6.352, 14.703], [3.375, 7.465, 6.129], [9.518, 6.581, 5.551], [5.422, 1.017, 12.071], [7.717, 8.217, 6.226], [4.301, 5.71, 9.367], [3.365, 7.484, 7.755], [2.111, 4.739, 6.275], [0.73, 8.322, 11.811], [8.258, 4.146, 8.736], [6.875, 0.624, 7.286], [3.033, 4.495, 7.57], [9.944, 7.774, 7.839], [4.875, 1.42, 13.492], [9.223, 0.741, 13.457], [5.924, 9.937, 6.738], [8.842, 2.826, 7.985], [9.599, 9.607, 9.845], [4.935, 7.755, 5.674], [0.576, 4.932, 6.773], [10.242, 9.147, 5.645], [0.613, 7.707, 10.285], [9.21, 0.565, 9.28], [5.741, 2.669, 9.392], [5.98, 1.523, 8.278], [8.537, 7.204, 9.989], [5.641, 7.372, 11.653], [8.716, 4.602, 10.232], [0.527, 4.445, 12.892], [1.67, 0.915, 8.502], [10.326, 1.927, 6.015], [8.086, 10.448, 8.131], [2.19, 4.322, 10.267], [1.856, 9.499, 11.791], [3.339, 1.051, 18.144], [3.424, 6.33, 18.301], [1.558, 4.638, 23.824], [1.656, 10.324, 18.51], [8.563, 6.082, 22.294], [3.345, 9.114, 18.139], [1.513, 8.928, 19.971], [10.357, 7.676, 19.497], [6.808, 3.893, 18.147], [4.515, 7.086, 12.797], [6.806, 2.247, 21.818], [0.01, 2.597, 19.631], [1.551, 2.194, 23.761], [6.757, 6.381, 18.2], [3.306, 3.49, 23.4], [1.486, 6.401, 20.025], [6.808, 3.497, 23.405], [7.386, 9.211, 14.857], [5.061, 9.888, 23.821], [3.35, 2.434, 19.676], [10.304, 7.49, 21.803], [3.341, 7.777, 19.657], [8.398, 1.03, 20.193], [9.669, 6.668, 17.777], [8.451, 10.48, 18.37], [4.996, 10.405, 18.35], [6.811, 10.217, 22.007], [8.563, 9.894, 23.818], [6.829, 2.475, 19.72], [3.311, 4.961, 22.009], [6.761, 1.109, 18.21], [6.825, 7.728, 19.623], [10.307, 10.216, 21.997], [5.123, 3.639, 20.088], [3.305, 2.24, 21.813], [8.557, 3.513, 19.924], [5.061, 0.831, 22.299], [10.31, 8.743, 23.387], [1.558, 0.828, 22.286], [10.299, 2.244, 21.807], [5.362, 0.057, 16.093], [3.701, 4.005, 13.185], [5.243, 7.915, 15.711], [8.559, 2.202, 23.77], [5.061, 6.079, 22.297], [6.952, 0.487, 12.262], [3.312, 8.742, 23.391], [6.821, 7.495, 21.812], [3.314, 7.488, 21.808], [3.312, 10.213, 22.0], [5.055, 4.64, 23.829], [10.318, 0.797, 18.528], [0.599, 8.628, 17.67], [1.56, 7.446, 23.756], [5.017, 1.07, 20.122], [1.867, 4.888, 18.574], [8.464, 5.087, 18.561], [8.57, 7.451, 23.769], [6.81, 4.967, 22.015], [1.263, 5.237, 16.655], [8.558, 0.835, 22.292], [1.56, 6.074, 22.29], [5.137, 5.042, 18.605], [5.053, 2.197, 23.774], [8.55, 6.344, 20.158], [5.066, 7.447, 23.767], [8.56, 4.645, 23.825], [10.309, 4.961, 22.004], [5.116, 6.379, 20.2], [6.816, 8.744, 23.397], [10.306, 3.491, 23.396], [1.561, 9.888, 23.811], [8.23, 2.296, 12.176], [8.613, 8.819, 19.527], [8.993, 0.0, 16.486], [1.748, 3.643, 20.231], [8.9, 1.506, 15.294], [10.34, 4.474, 18.759], [6.759, 8.399, 12.151], [2.068, 3.222, 14.994], [2.151, 7.89, 15.305], [8.106, 9.516, 13.043], [7.131, 2.104, 14.902], [0.564, 7.089, 16.255], [1.295, 2.807, 17.869], [5.191, 8.903, 19.794], [2.124, 3.6, 12.128], [0.933, 3.48, 16.267], [5.504, 1.596, 15.105], [3.82, 7.108, 14.649], [9.795, 3.097, 15.898], [6.706, 9.073, 17.6], [4.578, 2.913, 15.674], [1.697, 1.091, 20.17], [3.568, 3.84, 18.193]]}, "structure_after_r2SCAN": {"cell_angstrom": [10.5, 10.5, 29.0], "elements": "Si O Si O O O O O O Si O O O O Si Si O Si O Si O O O O Si O Si Si O O Si O O Si Si Si O O O Si O Si O O O Si Si Si Si O O O O O O O O O O O Si Si O O Si O O Si O O O O O O O Hf Hf O O Hf O O O Hf O O Hf O Hf O O Hf O Hf O O Hf Hf O O Hf O O Hf O O O O Hf Hf Hf O O O O O Hf O Hf O O O O O O O O Hf Hf O O O Hf Hf Hf O O O O O O Hf Hf O Sn O O O Sn O O O O Sn O Sn O O Sn Al Al Sn O O O O O", "tags": "00010100001101010001111001111001111101100101001000011001000111011110001111212111112121212121211111221211212122221112212222211211122122121222122211111111111111111111111", "positions_angstrom": [[9.522, 5.212, 6.394], [1.116, 10.161, 7.604], [8.882, 2.516, 6.387], [10.207, 8.719, 12.457], [2.77, 6.05, 5.561], [6.766, 6.06, 11.236], [8.828, 3.955, 5.61], [6.67, 3.954, 8.96], [2.35, 8.626, 5.679], [1.227, 9.735, 6.014], [1.426, 6.903, 12.376], [9.256, 5.952, 12.383], [7.623, 1.512, 6.12], [4.911, 7.958, 10.25], [9.323, 7.994, 6.333], [3.373, 4.432, 9.156], [2.025, 3.406, 5.299], [4.542, 7.228, 8.844], [2.175, 1.933, 7.349], [2.883, 0.351, 11.22], [8.4, 1.563, 10.173], [0.182, 1.272, 9.116], [4.553, 5.493, 15.083], [5.944, 7.46, 8.025], [6.15, 8.318, 6.645], [2.386, 1.692, 11.954], [10.753, 5.962, 13.068], [9.914, 8.105, 9.419], [2.698, 0.498, 9.612], [8.635, 5.38, 7.761], [1.447, 2.0, 5.892], [4.492, 0.082, 11.268], [5.993, 2.285, 10.969], [6.959, 9.275, 15.707], [8.376, 5.924, 11.034], [4.307, 4.04, 14.411], [1.71, 0.561, 5.171], [4.222, 3.067, 9.328], [10.499, 6.525, 14.569], [3.375, 7.465, 6.129], [9.518, 6.581, 5.551], [5.59, 0.997, 11.962], [7.717, 8.217, 6.226], [4.321, 5.715, 9.372], [3.365, 7.484, 7.755], [2.111, 4.739, 6.275], [1.073, 8.332, 11.684], [8.258, 4.146, 8.736], [6.875, 0.624, 7.286], [3.033, 4.495, 7.57], [9.944, 7.774, 7.839], [5.103, 1.35, 13.414], [9.604, 0.91, 12.889], [5.924, 9.937, 6.738], [8.842, 2.826, 7.985], [9.462, 9.592, 9.943], [4.935, 7.755, 5.674], [0.576, 4.932, 6.773], [10.242, 9.147, 5.645], [0.872, 7.968, 10.098], [9.206, 0.541, 9.248], [5.759, 2.685, 9.371], [5.98, 1.523, 8.278], [8.869, 7.074, 10.041], [5.904, 7.472, 11.485], [8.748, 4.484, 10.273], [0.804, 4.444, 12.874], [1.67, 0.915, 8.502], [10.326, 1.927, 6.015], [8.086, 10.448, 8.131], [2.24, 4.314, 10.303], [2.159, 9.521, 11.795], [4.151, 1.22, 17.838], [4.217, 6.471, 17.902], [2.396, 4.789, 23.469], [2.471, 10.451, 18.165], [9.401, 6.234, 21.939], [4.151, 9.263, 17.796], [2.351, 9.064, 19.632], [11.168, 7.851, 19.249], [7.639, 4.017, 17.795], [4.904, 7.393, 12.735], [7.644, 2.398, 21.463], [0.723, 2.626, 19.326], [2.389, 2.345, 23.406], [7.603, 6.513, 17.872], [4.145, 3.641, 23.045], [2.266, 6.498, 19.61], [7.646, 3.648, 23.05], [7.999, 9.246, 14.498], [5.899, 10.039, 23.466], [4.17, 2.606, 19.359], [11.143, 7.641, 21.448], [4.159, 7.896, 19.3], [9.361, 1.263, 19.775], [10.555, 6.738, 17.584], [9.307, 10.63, 17.977], [5.814, 10.561, 18.071], [7.649, 10.368, 21.652], [9.402, 10.046, 23.464], [7.66, 2.642, 19.385], [4.149, 5.112, 21.654], [7.611, 1.243, 17.898], [7.654, 7.878, 19.3], [11.146, 10.367, 21.642], [5.949, 3.802, 19.719], [4.144, 2.391, 21.458], [9.367, 3.769, 19.694], [5.899, 0.982, 21.944], [11.149, 8.895, 23.032], [2.397, 0.979, 21.931], [11.138, 2.395, 21.452], [6.17, 0.25, 15.823], [4.325, 4.167, 12.753], [5.87, 8.105, 15.586], [9.397, 2.353, 23.415], [5.899, 6.23, 21.942], [7.133, 0.489, 12.164], [4.15, 8.893, 23.036], [7.659, 7.646, 21.457], [4.152, 7.639, 21.453], [4.151, 10.364, 21.645], [5.893, 4.791, 23.474], [11.153, 0.994, 18.032], [1.24, 8.864, 17.36], [2.398, 7.598, 23.401], [5.869, 1.243, 19.777], [2.634, 5.013, 18.099], [9.268, 5.205, 18.255], [9.409, 7.602, 23.414], [7.648, 5.118, 21.66], [1.983, 5.454, 16.181], [9.397, 0.986, 21.937], [2.398, 6.225, 21.935], [5.947, 5.199, 18.248], [5.892, 2.348, 23.419], [9.398, 6.512, 19.822], [5.904, 7.599, 23.412], [9.398, 4.796, 23.47], [11.148, 5.112, 21.65], [5.921, 6.53, 19.821], [7.654, 8.896, 23.042], [11.144, 3.642, 23.041], [2.4, 10.039, 23.456], [8.248, 2.258, 12.01], [9.412, 9.006, 19.186], [9.634, 0.195, 16.009], [2.47, 3.761, 19.719], [9.541, 1.641, 14.79], [11.045, 4.223, 18.014], [7.116, 8.498, 11.704], [2.75, 3.445, 14.47], [2.673, 8.139, 14.982], [8.474, 9.533, 12.626], [7.713, 2.243, 14.225], [1.166, 7.304, 15.965], [2.188, 3.012, 17.207], [6.004, 9.044, 19.449], [2.486, 3.656, 12.193], [1.549, 3.745, 15.73], [6.077, 1.713, 14.799], [4.391, 7.344, 14.594], [10.454, 3.225, 15.304], [7.533, 9.222, 17.271], [5.313, 3.154, 15.284], [2.459, 1.244, 19.796], [4.358, 3.991, 17.858]]}, "run_times": ["melt and quench of 2 cells with the learned potential PET-MAD, 64 runs (167 atoms): 3,048 to 6,376 s each on 4 vCPUs (AMD EPYC, Intel Xeon).", "r²SCAN relaxation, 128 runs (167 atoms): 121 to 1,069 s each on 16 vCPUs (AMD EPYC, Intel Xeon).", "HSE06 single point, 2 runs (167 atoms): 649 to 962 s each on 16 vCPUs (Intel Xeon)."]}